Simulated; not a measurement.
{"material": "Fm-3m Ag(100) on P4/nmm ZrSiSe(001)", "family": "joints between two conductors", "design": {"substrate": "ZrSiSe", "film": "Ag", "fit": 1}, "method": "One abrupt interface between two stoichiometric slabs in vacuum, at 0 K, with the film strained to the substrate. Indices are on the axes of each space group's standard setting. Each crystal was relaxed beforehand in r²SCAN+rVV10 in VASP. The learned potential PET-MAD ranked its faces and endings, and with D3 chose the arrangement, and but for magnetic metals and some other magnets set the film's thinning and inner displacements and each slab's far face, which DFT holds as they are. r²SCAN+rVV10 in our DFT code (PAW, 480 eV, dipole correction) relaxed up to 6 Å on each side of the interface, and the same atoms of each slab alone, for up to three pairs of endings. The values are those of the pair with the highest work of separation less the cost of its two cuts, which is the potential's less what the bare slabs gain in DFT.", "check_against_measurements": {"summary": "The works were compared with published values for 30 pairs. The 6 pairs of solid elements, whose values rest on estimated surface energies, were 0.27 J/m² off (root mean square), but the 24 of a metal on a carbide, nitride or boride, mostly measured as liquid drops and then raised by 28% (the median by which the solid metals' calculated surface energies exceed their liquids' measured surface tensions), were 1.3 J/m² too high on average, and their differences hardly beat predicting none (1.15 against 1.26 J/m²). The work functions of 41 faces, nearly all of elements, were 0.31 eV off, and 0.11 eV too low on average. Works between other compounds, and the distance, are unchecked. About a fifth of the library was added after this comparison: most of its magnets, ordered alloys and semimetals, every crystal of over 24 atoms, and those with Pr, Nd or a noble gas.", "properties": {"work of separation": {"bar": "missed, with an error in a change of 1.18 J/m², against a bar of 0.45 and 1.44 for predicting no change", "least_change_taken_as_resolved": "1.45 J/m²"}, "contact potential": {"bar": "missed, with an error in a change of 0.41 eV, against a bar of 0.30 and 0.82 for predicting no change", "least_change_taken_as_resolved": "0.45 eV"}}}, "warnings": ["Nothing tests how far the two crystals would react in time, or whether this interface could be grown. Other faces, endings or oxygen contents can give very different values."], "caution": "Some of these results are doubtful; see the notes after them.", "substrate": {"formula": "ZrSiSe", "space_group": "P4/nmm", "lattice_lengths_A": [3.61, 3.61, 8.538], "face": "(001)", "cells_in_the_ending": 1, "outer_planes_before_relaxing": "Se, Zr at 1.0 Å", "on_the_relaxed_bare_face": "each element's outermost atom lies at a depth of 0.0 Å for Se, 1.1 Å for Zr and 3.3 Å for Si", "bare_work_function_eV": 4.91}, "film": {"formula": "Ag", "space_group": "Fm-3m", "lattice_lengths_A": [4.083, 4.083, 4.083], "face": "(100)", "cells_in_the_ending": 1, "outer_planes_before_relaxing": "Ag, Ag at 2.0 Å", "note": "The lattice lengths are the unstrained crystal's, and the bare levels the strained film's.", "bare_work_function_eV": 4.3}, "fit": "8 cells of Ag(100) on 5 of ZrSiSe(001), with [010] along [120], in 65.1 Å² and 108 atoms; the film is strained by −1.1% and −1.1% in the plane and +1.6% along its normal", "values": {"work_of_separation_J_per_m2": 0.92, "shortest_distance_across_A": 2.64, "contact_potential_eV": -0.61}, "standard_errors": {}, "definitions": {"work_of_separation_J_per_m2": "The energy to part the interface into two relaxed slabs, with the film still strained.", "shortest_distance_across_A": "The shortest distance between an atom of the substrate and one of the film.", "contact_potential_eV": "The film's work function less the substrate's, on the bare faces that join."}, "search": ["the learned potential PET-MAD, with D3's dispersion, relaxed 32 placings, and has a work of separation of 1.02 J/m² for this one", "ZrSiSe ends, before relaxing and in one cell of its face, in Se, Zr at 1.0 Å"], "other_endings": [], "bonding": "shortest distance across 2.64 Å (Ag–Se, the film's atom first); contacts within 1.17 times their covalent radii and 0.7 Å of both atoms' shortest: Ag–Se 10.7 per nm² at 2.64–3.04 Å, Ag–Zr 6.1 per nm² at 3.64–3.70 Å", "structure": {"cell_A": [[3.61, 7.219, 0.0], [-7.219, 3.61, 0.0], [0.0, 0.0, 40.96]], "symbols": "Se Zr Si Si Zr Se Se Zr Si Si Zr Se Se Zr Si Si Zr Se Se Zr Si Si Zr Se Se Zr Si Si Zr Se Se Zr Si Si Zr Se Se Zr Si Si Zr Se Se Zr Si Si Zr Se Se Zr Si Si Zr Se Se Zr Si Si Zr Se Ag Ag Ag Ag Ag Ag Ag Ag Ag Ag Ag Ag Ag Ag Ag Ag Ag Ag Ag Ag Ag Ag Ag Ag Ag Ag Ag Ag Ag Ag Ag Ag Ag Ag Ag Ag Ag Ag Ag Ag Ag Ag Ag Ag Ag Ag Ag Ag", "substrate_atoms": 60, "positions_from_the_learned_potential_A": [[-1.81, 3.61, 6.58], [-3.61, 5.42, 7.71], [-3.61, 3.61, 9.85], [-1.81, 5.41, 9.85], [-1.8, 3.61, 12.0], [-3.61, 5.41, 13.04], [-1.8, 3.61, 15.2], [-3.61, 5.41, 16.24], [-3.61, 3.61, 18.38], [-1.81, 5.41, 18.38], [-1.81, 3.6, 20.5], [-3.6, 5.41, 21.67], [-1.81, 7.22, 6.58], [-3.61, 9.03, 7.71], [-3.61, 7.22, 9.85], [-1.81, 9.02, 9.85], [-1.8, 7.22, 12.0], [-3.61, 9.02, 13.04], [-1.8, 7.22, 15.2], [-3.61, 9.02, 16.24], [-3.61, 7.22, 18.38], [-1.81, 9.02, 18.38], [-1.8, 7.22, 20.5], [-3.6, 9.02, 21.6], [-5.42, 3.61, 6.58], [-0.0, 1.81, 7.71], [3.61, 7.22, 9.85], [-5.42, 5.41, 9.85], [-5.41, 3.61, 12.0], [-0.0, 1.8, 13.04], [-5.41, 3.61, 15.2], [-0.0, 1.8, 16.24], [3.61, 7.22, 18.38], [-5.41, 5.41, 18.38], [-5.41, 3.61, 20.5], [0.01, 1.81, 21.62], [1.8, 3.61, 6.58], [-0.0, 5.42, 7.71], [-0.0, 3.61, 9.85], [1.8, 5.41, 9.85], [1.8, 3.61, 12.0], [-0.0, 5.41, 13.04], [1.8, 3.61, 15.2], [-0.0, 5.41, 16.24], [-0.0, 3.61, 18.38], [1.8, 5.41, 18.38], [-5.41, 7.22, 20.5], [-0.0, 5.4, 21.6], [1.8, 7.22, 6.58], [-3.61, 1.81, 7.71], [-0.0, 7.22, 9.85], [-1.81, 1.8, 9.85], [1.8, 7.22, 12.0], [-3.61, 1.8, 13.04], [1.8, 7.22, 15.2], [-3.61, 1.8, 16.24], [-0.0, 7.22, 18.38], [-1.81, 1.8, 18.38], [1.81, 7.22, 20.5], [-0.02, 9.03, 21.62], [1.66, 7.14, 34.38], [-0.15, 8.04, 32.34], [1.66, 7.14, 30.26], [-0.14, 8.04, 28.19], [1.66, 7.13, 26.12], [-0.16, 7.99, 24.09], [-0.15, 3.53, 34.38], [-1.95, 4.43, 32.34], [-0.14, 3.53, 30.26], [-1.95, 4.43, 28.19], [-0.15, 3.53, 26.11], [-1.95, 4.46, 24.06], [-4.66, 8.04, 34.38], [0.76, 5.33, 32.34], [-4.66, 8.04, 30.26], [0.76, 5.33, 28.19], [-4.66, 8.02, 26.11], [0.79, 5.3, 24.12], [-1.95, 8.94, 34.38], [-3.76, 9.84, 32.34], [-1.95, 8.94, 30.26], [-3.76, 9.84, 28.19], [-1.95, 8.94, 26.11], [-3.75, 9.89, 24.11], [-6.46, 4.43, 34.38], [-1.05, 1.72, 32.34], [-6.46, 4.43, 30.26], [-1.04, 1.72, 28.19], [-6.46, 4.43, 26.12], [-1.08, 1.75, 24.09], [-3.76, 5.33, 34.38], [-5.56, 6.23, 32.34], [-3.75, 5.33, 30.26], [-5.56, 6.23, 28.19], [-3.76, 5.33, 26.11], [-5.56, 6.2, 24.05], [-1.05, 6.23, 34.38], [-2.85, 7.13, 32.34], [-1.05, 6.23, 30.26], [-2.85, 7.14, 28.19], [-1.06, 6.24, 26.11], [-2.88, 7.16, 24.05], [-2.85, 2.62, 34.38], [-4.66, 3.52, 32.34], [-2.85, 2.62, 30.26], [-4.65, 3.52, 28.19], [-2.84, 2.63, 26.11], [-4.64, 3.5, 24.07]], "relaxed_positions_A": [[-1.81, 3.61, 6.58], [-3.61, 5.42, 7.71], [-3.61, 3.61, 9.85], [-1.81, 5.41, 9.85], [-1.8, 3.61, 12.0], [-3.61, 5.41, 13.04], [-1.8, 3.61, 15.2], [-3.61, 5.41, 16.24], [-3.61, 3.61, 18.39], [-1.81, 5.41, 18.39], [-1.8, 3.61, 20.51], [-3.6, 5.41, 21.7], [-1.81, 7.22, 6.58], [-3.61, 9.03, 7.71], [-3.61, 7.22, 9.85], [-1.81, 9.02, 9.85], [-1.8, 7.22, 12.0], [-3.61, 9.02, 13.04], [-1.8, 7.22, 15.2], [-3.61, 9.02, 16.24], [-3.61, 7.22, 18.39], [-1.8, 9.02, 18.39], [-1.8, 7.22, 20.51], [-3.6, 9.02, 21.62], [-5.42, 3.61, 6.58], [-0.0, 1.81, 7.71], [3.61, 7.22, 9.85], [-5.42, 5.41, 9.85], [-5.41, 3.61, 12.0], [0.0, 1.8, 13.04], [-5.41, 3.61, 15.2], [0.0, 1.8, 16.24], [3.61, 7.22, 18.39], [-5.41, 5.42, 18.39], [-5.41, 3.61, 20.51], [0.0, 1.82, 21.64], [1.8, 3.61, 6.58], [-0.0, 5.42, 7.71], [-0.0, 3.61, 9.85], [1.8, 5.41, 9.85], [1.8, 3.61, 12.0], [0.0, 5.41, 13.04], [1.8, 3.61, 15.2], [0.0, 5.41, 16.24], [0.0, 3.61, 18.39], [1.8, 5.42, 18.39], [-5.42, 7.22, 20.51], [-0.0, 5.4, 21.61], [1.8, 7.22, 6.58], [-3.61, 1.81, 7.71], [-0.0, 7.22, 9.85], [-1.81, 1.8, 9.85], [1.8, 7.22, 12.0], [-3.61, 1.8, 13.04], [1.8, 7.22, 15.2], [-3.61, 1.8, 16.24], [0.0, 7.22, 18.39], [-1.8, 1.8, 18.39], [1.81, 7.22, 20.5], [-0.01, 9.03, 21.63], [1.65, 7.14, 34.42], [-0.15, 8.04, 32.37], [1.66, 7.14, 30.29], [-0.14, 8.04, 28.22], [1.66, 7.14, 26.15], [-0.16, 7.98, 24.11], [-0.15, 3.53, 34.42], [-1.95, 4.43, 32.37], [-0.15, 3.53, 30.29], [-1.95, 4.43, 28.22], [-0.15, 3.53, 26.15], [-1.94, 4.45, 24.05], [-4.66, 8.04, 34.42], [0.75, 5.33, 32.37], [-4.66, 8.04, 30.29], [0.75, 5.33, 28.21], [-4.67, 8.01, 26.15], [0.8, 5.31, 24.13], [-1.96, 8.94, 34.42], [-3.76, 9.84, 32.37], [-1.95, 8.94, 30.29], [-3.76, 9.84, 28.21], [-1.95, 8.94, 26.15], [-3.75, 9.9, 24.13], [-6.47, 4.43, 34.42], [-1.05, 1.72, 32.37], [-6.46, 4.43, 30.29], [-1.05, 1.72, 28.22], [-6.45, 4.42, 26.15], [-1.1, 1.74, 24.1], [-3.76, 5.33, 34.42], [-5.56, 6.23, 32.37], [-3.76, 5.33, 30.29], [-5.56, 6.23, 28.22], [-3.76, 5.33, 26.14], [-5.57, 6.21, 24.05], [-1.05, 6.23, 34.42], [-2.86, 7.13, 32.37], [-1.05, 6.23, 30.29], [-2.86, 7.14, 28.22], [-1.07, 6.25, 26.15], [-2.87, 7.16, 24.05], [-2.86, 2.62, 34.42], [-4.66, 3.52, 32.37], [-2.85, 2.62, 30.29], [-4.65, 3.52, 28.22], [-2.84, 2.64, 26.15], [-4.65, 3.5, 24.06]], "largest_force_eV_per_A": 0.023}, "notes_on_the_results": {"warnings": ["ZrSiSe has few states at its Fermi level, which its faces, strain or doping can therefore move, and it's calculated without spin–orbit coupling."]}, "run_times": ["structure search with the learned potential PET-MAD and D3 (108 atoms): 141 s on 16 vCPUs (AMD EPYC).", "r²SCAN+rVV10 relaxation of a slab in our DFT code, 3 runs (48 to 108 atoms): 20 to 98 s each on 16 vCPUs (AMD EPYC).", "r²SCAN+rVV10 single point of a slab in our DFT code (108 atoms): 572 s on 60 vCPUs (Intel Xeon).", "r²SCAN+rVV10 single point of a slab in our DFT code, 2 runs (48 to 60 atoms): 161 to 212 s each on 16 vCPUs (AMD EPYC)."]}